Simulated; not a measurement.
{"fragment": "SiCl", "formula": "SiCl", "face": "NiSi₂(111)", "about": "Part of a network of reactions for the thermal atomic layer deposition of NiSi2 on itself. The slab was cut from the crystal at rev-vdW-DF2's lattice (a = 5.437 Å), and is 10.9 Å thick, with its lowest 50% of atoms held and Si outermost. In rev-vdW-DF2 it had the lowest surface energy of 18 endings of 9 low-index faces that aren't polar, each in its smallest cell, at chemical potentials midway between those of the film's equilibria with its two neighbouring solids. In rev-vdW-DF2's tests of this slab with Cl, CO and an adatom, a finer k-mesh than the energies' moved an energy of adsorption by up to 0.02 eV (2.5%), a wider cell (where the site was the same) by 0.009 eV (1.1%), and more held layers by 0.01 eV (1.2%), where the percentages are of those energies' mean size.", "method": "Plane-wave PAW DFT. rev-vdW-DF2 made the structures and vibrations, from starts that learned potentials proposed, and r²SCAN+rVV10, optB88-vdW and RPBE are single points on those structures. optB88-vdW is close kin to rev-vdW-DF2, so their agreement shows little, and RPBE has no dispersion, so it binds large fragments too weakly. A star marks what is adsorbed. Each fragment is alone in its cell on a clean face, where a film that grows is crowded and rough. Energies are electronic, with no zero-point energy unless they say so. The slab is Ni36Si72, with its lowest 54 atoms held, in a cell of 1.15 nm² by 27.5 Å, with a dipole correction. Its k-mesh is 2×2 shifted for structures and 3×3 shifted for energies, which are extrapolated from a Gaussian smearing of 0.2 eV. Each energy had a search for lower electronic states. rev-vdW-DF2's also tested for a magnet, and the other methods have spin only where it found one. Free molecules and solids were relaxed in rev-vdW-DF2 too, in cells and meshes of their own, and each method has one cutoff for them and the slab. Atoms count as bonded within 1.22 times the sum of their covalent radii plus 0.1 Å, and hollows of different stacking aren't told apart. Wavenumbers are with the slab held still, so by the reduced mass the stretch of a bond to one of its atoms is too low, by up to about half where that atom is much the lighter.", "search": "The learned potential PET-MAD relaxed 40 starts, which were made by docking it at random sites. It then tried 16 changes to the lowest. Another learned potential relaxed 48 more starts. DFT relaxed 2 of the proposed structures.", "known_errors": ["Against 9 binding energies of H, O and small molecules on Ru, Rh and Ir, derived from measurements, the mean absolute error was 0.33 eV (29% of the mean size) in rev-vdW-DF2, 0.49 (43%) in r²SCAN+rVV10, 0.33 (29%) in optB88-vdW and 0.29 (25%) in RPBE. In rev-vdW-DF2, all of them were too strong. RPBE's error is mostly that of NH₃ and two alkanes, which it binds too weakly or not at all. In rev-vdW-DF2, 7 differences between them of over 0.2 eV (0.61 on average) were 25% off, and 100% had the right sign. So rev-vdW-DF2 missed our pass mark (0.2 eV and 25%, with differences under 50% off and 85% right in sign). Trends between faces are barely tested. No measured case had a halogen, a precursor or a large ligand, or was on Mo or a compound.", "A random 75 early fragments were searched again, about three times as hard and from another seed. In rev-vdW-DF2 that found a state over 0.1 eV lower (3% of a mean formation energy) in 6 of them, by at most 0.8 eV. The larger ones among them had had about 50 to 65 starts on PET-MAD, where later ones have 112."], "first_starts_that_became_something_else_on_PET-MAD": {"Cl* + Si*": 3}, "formation_energy_eV": {"reaction": "SiH4(g) + HCl(g) → SiCl* + 2.5 H2(g)", "rev-vdW-DF2": -0.87, "r²SCAN+rVV10": -0.8, "optB88-vdW": -0.86, "RPBE": -0.44, "range": "0.43 eV, 58% of their mean size (0.07 eV without RPBE)", "signs": "agree"}, "in_rev-vdW-DF2": {"bonded": "Si to 1 Ni and 2 Si", "bonds_to_the_slab_Å": {"Si1–Si(s)": [2.38, 2.39], "Si1–Ni(s)": [2.49]}, "own_bonds_Å": {"Si1–Cl2": 2.11}, "bader_charge_e": -0.06, "bader_charges_e": {"Si1": 0.67, "Cl2": -0.73}, "work_function_eV": {"clean": 4.74, "with_it": 4.97}, "d_band_centre_of_the_bonded_atoms_when_clean_eV": -2.67, "largest_move_of_a_slab_atom_Å": 0.11, "wavenumbers_cm-1": "52 57 106 174 293 490", "poses_and_their_eV_above_it_on_the_structures_mesh": [["Si to 1 Ni and 2 Si", 0.0], ["Si to 1 Ni and 3 Si", 0.07]], "structure_Å": "Si1 0.00 0.00 1.54; Cl2 -1.27 -0.72 3.05; Ni(s) -0.77 -0.45 -0.79; Si(s) 1.20 -1.49 0.10; Si(s) -0.69 1.78 0.10"}, "run_times": ["a search for a fragment's poses with the learned potential PET-MAD (110 atoms): 283 s on 16 vCPUs (AMD EPYC).", "relaxations with a learned potential, and not DFT (110 atoms): 5 s on one shared H100.", "rev-vdW-DF2 relaxation of a slab, 3 runs (108 to 110 atoms): 33 to 128 s each on 16 vCPUs (AMD EPYC).", "rev-vdW-DF2 single point on a slab, with a search for lower electronic states, 4 runs (108 to 110 atoms): 26 to 393 s each on 16 vCPUs (AMD EPYC, Intel Xeon).", "r²SCAN+rVV10 single point on a slab, with a search for lower electronic states, 2 runs (108 to 110 atoms): 128 to 192 s each on 16 vCPUs (AMD EPYC).", "optB88-vdW single point on a slab, with a search for lower electronic states, 2 runs (108 to 110 atoms): 47 to 65 s each on 16 vCPUs (AMD EPYC).", "RPBE single point on a slab, with a search for lower electronic states, 2 runs (108 to 110 atoms): 38 to 45 s each on 16 vCPUs (AMD EPYC).", "rev-vdW-DF2 force constants of an adsorbate by finite differences in the DFT code (110 atoms): 369 s on 16 vCPUs (AMD EPYC)."]}